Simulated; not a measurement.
{"series": "Loss of PH3 from M(OMe)4(PH3) as a neutral molecule, in the gas", "what_changes": "the central atom, M", "about": "These values are gathered from the members' own records, and the series may have further members that aren't given here. A pair of members is compared in the methods that have both. The methods disagree on it if two put it in opposite orders, each by more than any stated margin, and it's otherwise too close to tell if one is within that margin. Signs are counted likewise. A percentage is null where the mean size is within the margin. Agreement between methods doesn't show that they're right.", "quantities": [{"quantity": "the reaction's enthalpy at 298 K, in kJ/mol", "methods_and_checks": ["Single points, in Gaussian bases, on PBE0-D3(BJ) structures, with shared vibrational and spin–orbit terms. CCSD(T) is in a triple-zeta basis, with MP2's correction to quadruple zeta. A member may never have been made. The check that follows covers only the members that are marked as within it. On 25 measured binding enthalpies of neutral ligands (mostly CO on transition metals, and amines and ethers on group 13), ωB97M-V is off by a mean of 13 kJ/mol (12%), and misses the marks that were set beforehand."], "members": [{"member": "Ti(OMe)4(PH3)", "note": "In the lowest form found, PH3 is only loosely held, over 1.3 times the sum of the covalent radii from the centre.", "ωB97M-V": 10.8, "PBE0-D3(BJ)": 11.0, "r²SCAN-D4": 9.9, "ωB97M(2)": 9.6, "CCSD(T)": 11.0}, {"member": "Zr(OMe)4(PH3)", "ωB97M-V": 11.7, "PBE0-D3(BJ)": 13.6, "r²SCAN-D4": 13.2, "ωB97M(2)": 11.2, "CCSD(T)": 11.0}, {"member": "Hf(OMe)4(PH3)", "ωB97M-V": 11.8, "PBE0-D3(BJ)": 13.6, "r²SCAN-D4": 13.4, "ωB97M(2)": 12.2, "CCSD(T)": 10.0}], "agreement": {"margin": 4.0, "all methods": {"on_each_member's_sign": {"agree": 3, "disagree": 0}, "on_each_pair's_order": {"agree": 0, "disagree": 0, "too_close_to_tell": 3}}, "PBE0-D3(BJ) against ωB97M-V": {"on_each_member's_sign": {"agree": 3, "disagree": 0}, "on_each_pair's_order": {"agree": 0, "disagree": 0, "too_close_to_tell": 3}, "mean_difference": 1.3, "mean_absolute_difference_as_percent_of_the_mean_size": 11.4, "mean_absolute_difference_in_changes_between_members_as_percent_of_their_mean_size": null}, "r²SCAN-D4 against ωB97M-V": {"on_each_member's_sign": {"agree": 3, "disagree": 0}, "on_each_pair's_order": {"agree": 0, "disagree": 0, "too_close_to_tell": 3}, "mean_difference": 0.733, "mean_absolute_difference_as_percent_of_the_mean_size": 11.7, "mean_absolute_difference_in_changes_between_members_as_percent_of_their_mean_size": null}, "ωB97M(2) against ωB97M-V": {"on_each_member's_sign": {"agree": 3, "disagree": 0}, "on_each_pair's_order": {"agree": 0, "disagree": 0, "too_close_to_tell": 3}, "mean_difference": -0.433, "mean_absolute_difference_as_percent_of_the_mean_size": 6.1, "mean_absolute_difference_in_changes_between_members_as_percent_of_their_mean_size": null}, "CCSD(T) against ωB97M-V": {"on_each_member's_sign": {"agree": 3, "disagree": 0}, "on_each_pair's_order": {"agree": 0, "disagree": 0, "too_close_to_tell": 3}, "mean_difference": -0.767, "mean_absolute_difference_as_percent_of_the_mean_size": 7.9, "mean_absolute_difference_in_changes_between_members_as_percent_of_their_mean_size": null}}}, {"quantity": "the length of the bond that breaks, in Å", "methods_and_checks": ["Relaxed in PBE0-D3(BJ), in the DFT code. On 33 measured gas-phase bond lengths, PBE0-D3(BJ) is off by a mean of 0.009 Å (0.5%), and passes the marks that were set beforehand."], "members": [{"member": "Zr(OMe)4(PH3)", "PBE0-D3(BJ)": 3.184}, {"member": "Hf(OMe)4(PH3)", "PBE0-D3(BJ)": 3.092}]}]}